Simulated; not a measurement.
{"formula": "Ba2AuTe2F2", "space_group": "P-4m2", "property": "lattice thermal conductivity", "of": {"temperature_K": 300}, "method": {"name": "the phonons' Boltzmann equation with three-phonon, four-phonon and isotope scattering but none by electrons, and wave-like tunnelling between branches, on forces from r²SCAN+rVV10", "program": "The DFT code, phono3py 4.13 and FourPhonon 1.3, with our own scripts for the force constants", "known_error": "In our test on six metals, against the lattice's part in published calculations that have the electrons' scattering, three came within 15% and three were about 2 to 4 times too high, and four carbides and nitrides that we checked for their high values were 4 to 9 times too high."}, "notes": ["The crystal is taken as perfectly ordered, and any mixing of its elements on one kind of site, as in a solid solution, would usually lower the conductivity, and greatly if their masses differ widely.", "The conductivity is a mean over directions, for the perfect lattice as it is at 0 K, whether or not that survives to this temperature.", "The force constants were fitted to the forces in 148 randomly displaced supercells, without the long-range forces of Born charges, which need a gap.", "The strongest bonds set the cubic forces' share, which says little of a loosely held atom.", "The carriers' medians are weighted by the heat that each mode carries, and that of the free path needn't be the product of the other two. These medians follow whichever modes still carry the heat, so more scattering can raise them.", "Branches are counted from the lowest at each wavevector.", "The phonons' mesh has 1,575 wavevectors, and a listed mode's share of the heat is that of all its equivalent wavevectors together. The modes nearest Γ also stand for the longer waves that the mesh misses, so their shares, and those of the lowest frequencies, depend on the mesh.", "Tunnelling between branches is in the conductivity, and is left out of the shares of the heat and of the medians.", "The heat capacity and the diffusivity too are the vibrations' alone.", "The supercells' electrons are smeared by 0.2 eV, which weakens any anomaly that comes from the Fermi surface.", "Wavevectors q are in the reciprocal axes of the conventional cell.", "The values leave out spin–orbit coupling."], "caution": "Some of these results are doubtful; see the notes after them.", "values": {"conductivity_W_per_m_K": 1.4, "conductivity_by_axis_W_per_m_K": {"a": 1.6, "b": 1.6, "c": 1.0}, "isotopically_pure_conductivity_W_per_m_K": 1.4, "conductivity_in_100_nm_grains_W_per_m_K": 0.95, "conductivity_by_axis_within_one_100_nm_grain_W_per_m_K": {"a": 1.1, "b": 1.1, "c": 0.65}, "frequency_below_which_heat_is_carried_in_100_nm_grains_cm-1": {"50%": 32, "90%": 88}, "percent_of_heat_by_the_lowest_three_branches_in_100_nm_grains": 73, "lattice_thermal_diffusivity_mm2_per_s": 0.94, "isochoric_heat_capacity_MJ_per_m3_K": 1.53, "heat_carriers": {"median_free_path_nm": 36, "median_speed_km_per_s": 1.7, "median_lifetime_ps": 20, "percent_of_heat_capacity_that_carries_half_the_heat": 0.51}, "frequency_below_which_heat_is_carried_cm-1": {"50%": 25, "90%": 69}, "percent_of_heat_by_frequency_cm-1": {"0 to 20": 39, "20 to 40": 40, "40 to 60": 8, "60 to 80": 6, "80 to 100": 2, "100 to 120": 2, "over 120": 4}, "percent_of_heat_by_branch": {"1": 30, "2": 22, "3": 30, "4": 3, "5": 3, "6": 2, "7 to 21": 9}, "modes_that_carry_the_most_heat": [{"branch": 3, "at": "q = (1/15, 0, 0)", "equivalent_wavevectors": 4, "frequency_cm-1": 17, "speed_km_per_s": 3.4, "lifetime_ps": 110, "percent_of_heat": 8.9}, {"branch": 3, "at": "q = (1/15, 0, 1/7)", "equivalent_wavevectors": 8, "frequency_cm-1": 25, "speed_km_per_s": 3.3, "lifetime_ps": 28, "percent_of_heat": 4.1}, {"branch": 3, "at": "q = (0, 0, 1/7)", "equivalent_wavevectors": 2, "frequency_cm-1": 15, "speed_km_per_s": 2.6, "lifetime_ps": 120, "percent_of_heat": 3.4}, {"branch": 1, "at": "q = (1/15, 0, 0)", "equivalent_wavevectors": 4, "frequency_cm-1": 9, "speed_km_per_s": 1.8, "lifetime_ps": 110, "percent_of_heat": 2.7}, {"branch": 1, "at": "q = (1/15, 0, 1/7)", "equivalent_wavevectors": 8, "frequency_cm-1": 9, "speed_km_per_s": 1.2, "lifetime_ps": 130, "percent_of_heat": 2.5}, {"branch": 3, "at": "q = (1/15, 1/15, 0)", "equivalent_wavevectors": 4, "frequency_cm-1": 24, "speed_km_per_s": 3.3, "lifetime_ps": 36, "percent_of_heat": 2.5}, {"branch": 3, "at": "q = (1/15, 1/15, 1/7)", "equivalent_wavevectors": 8, "frequency_cm-1": 30, "speed_km_per_s": 3.1, "lifetime_ps": 21, "percent_of_heat": 2.4}, {"branch": 2, "at": "q = (1/15, 0, 0)", "equivalent_wavevectors": 4, "frequency_cm-1": 10, "speed_km_per_s": 2.0, "lifetime_ps": 77, "percent_of_heat": 2.3}], "heat_capacity_weighted_anharmonic_linewidth_percent_of_frequency": 4.1, "cubic_forces_at_classical_thermal_displacements_percent_of_harmonic": 28, "four_phonon_percent_of_heat_carrying_phonons_scattering": 9, "tunnelling_percent_of_conductivity": 5}, "structure": {"cell": {"a": 4.617, "c": 8.577}, "sites": [["Ba", "2g", 0, 0.5, 0.3423], ["Au", "1a", 0, 0, 0], ["Te", "2g", 0, 0.5, 0.8357], ["F", "1c", 0.5, 0.5, 0.5], ["F", "1d", 0, 0, 0.5]], "relaxed_in": "r²SCAN+rVV10", "starting_structure": "a calculated one from the Open Quantum Materials Database"}, "ground_state": {"method": "r²SCAN+rVV10", "program": "dft", "energy_above_hull_meV_per_atom": 57, "magnetic_order": "none"}, "notes_on_the_results": {"notes": ["Its phonons live so long that scattering by electrons, which is left out, may well dominate. So the conductivity may be several times too high, and fall too fast with temperature.", "In r²SCAN+rVV10 the crystal has no gap, or one of under 0.1 eV. Heat that electrons carry, which is most of a good metal's, is left out, and so is their scattering of phonons. In our test, InAs, InSb and black phosphorus, whose calculated gaps are under 0.1 eV, came within 13% of their measured conductivities. Cu, TiC and θ-TaN came within 15% of the lattice's part in published calculations that have that scattering, but W was 4 times as high. Al was about 2 to 3.5 times as high as published even without it. TiN, HfN, TaC and NbC, which were checked for their high values, were 4 to 9 times as high as published lattice parts.", "The conductivity would be 9% higher without four-phonon scattering, and 1% lower in the relaxation-time approximation.", "Our own correction for the longest sound waves, which phono3py's mesh samples poorly, gives 14% of the conductivity.", "The grains' walls are taken to scatter every phonon. The conductivity in grains includes 0.07 W/(m K) of tunnelling, which was calculated again with the walls' scattering added to the modes' widths. The values by axis within one grain include tunnelling.", "Tunnelling isn't calculated again for the mean values without four-phonon scattering and with one isotope of each element, but is held at 0.07 W/(m K).", "By the fitted force constants, the lowest optical mode at Γ is 48 cm⁻¹, moving the atoms mostly perpendicular to c, with 44% of its kinetic energy on Te, 41% on Au and 14% on Ba; and the lowest mode of the waves that double the cell, at Z, is 31 cm⁻¹, moving the atoms mostly perpendicular to c, with 40% of its kinetic energy on Au, 30% on Ba and 27% on Te. Under 40 cm⁻¹ the fit can be off by tens of cm⁻¹, and can hide a weak instability. A mode can be low because its atoms are heavy, so these shares needn't show which atom is held most loosely.", "At 300 K its phonons are strongly damped. Heat then also shifts their frequencies, which is left out, and can change the value by a third or more.", "A separate calculation of its harmonic spectrum, by frozen waves, found no imaginary mode at its own wavevectors."]}, "run_times": {"this_property": ["Drawing of randomly displaced supercells: 1 s on 4 vCPUs (AMD EPYC).", "r²SCAN+rVV10 single point, 152 runs: from 7 s (21 atoms, 36 k-points) to 1.7 min (35 atoms, 36 k-points) on 16 vCPUs, summing to 68 min.", "phono3py and FourPhonon, phonon Boltzmann transport with three-phonon scattering and randomly sampled four-phonon processes, after a fit of force constants to given forces (7 atoms, 1,575 three-phonon q-points): 2.6 min on 16 vCPUs (Intel Xeon).", "Together these used 19 vCPU-hours."]}}